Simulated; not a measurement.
{"formula": "Cu3B6O12·H2O", "space_group": "Fdd2", "property": "band gap and magnetic moments under pressure", "method": {"name": "r²SCAN, from cells of slightly less and more volume with the shape and atoms relaxed, at 0 K", "program": "dft", "known_error": "In our tests of r²SCAN on nine mostly stiff crystals without moments, the gap's dE/d ln V was on average 1.0 eV from the measured one and its dE/dP 7 meV per GPa, though a soft crystal's error per GPa can be many times that, and those tests say nothing of a magnet's slopes."}, "notes": ["The remaining notes are on the crystal's structure and ground state.", "r²SCAN can choose the wrong magnetic order, or give one to a crystal that really has none."], "caution": "Some of these results are doubtful; see the notes after them.", "values": {"gap_slope_with_pressure_meV_per_GPa": null, "gap_slope_with_log_volume_eV": null, "least_direct_gap_slope_with_log_volume_eV": null, "log_moment_slope_with_log_volume": 0.0, "hydrostatic_bulk_modulus_GPa": 190}, "structure": {"cell": {"a": 16.148, "b": 16.555, "c": 5.647}, "sites": [["Cu", "8a", 0, 0, 0], ["Cu", "16b", 0.0899, 0.1713, 0.6114], ["H", "16b", 0.0239, 0.0418, 0.4756], ["B", "16b", 0.0174, 0.3322, 0.6808], ["B", "16b", 0.0834, 0.2706, 0.0403], ["B", "16b", 0.1221, 0.3776, 0.3603], ["O", "8a", 0, 0, 0.3798], ["O", "16b", 0.0027, 0.2487, 0.6069], ["O", "16b", 0.0416, 0.3856, 0.4806], ["O", "16b", 0.0605, 0.1376, 0.2841], ["O", "16b", 0.0825, 0.3333, 0.8592], ["O", "16b", 0.1156, 0.0486, 0.9905], ["O", "16b", 0.1213, 0.1961, 0.9414]], "relaxed_in": "r²SCAN", "starting_structure": "a calculated one from the Materials Project"}, "ground_state": {"method": "r²SCAN", "program": "dft", "energy_above_hull_meV_per_atom": 23, "band_gap_eV": 1.57, "magnetic_order": "ferrimagnetic", "kind_of_order_is_decided_in_this_method": false}, "notes_on_the_results": {"notes": ["With 2% less and more volume (steps of 0.02 in ln V), and the shape and atoms relaxed, in the same magnetic order, the pressure changes by +3.97 and −3.64 GPa, which is a bulk modulus of 190 GPa. Each 1% of volume changes a by 0.32%, b by 0.28% and c by 0.40%.", "The r²SCAN gap changes by +6 meV when squeezed and by −15 meV when stretched. Those make no single slope. The squeezed side alone gives a dE/d ln V of −0.28 eV and the stretched side −0.73, and neither counts as a result.", "The least direct gap changes by +8 meV when squeezed and by −17 meV when stretched. Those make no single slope. The squeezed side alone gives a dE/d ln V of −0.38 eV and the stretched side −0.84, and neither counts as a result.", "The integral of the spin density's size, which is 0.14 μB per atom, changes by −0.01% when squeezed and by −0.01% when stretched, so d ln m/d ln V is 0.00. The net moment doesn't change.", "Its elastic constants didn't settle whether the structure is mechanically stable, and these results are for it with its symmetry kept.", "The remaining notes are on the crystal's structure and ground state.", "The magnetic order is undecided, since the lowest states are too close to rank with confidence.", "Without a U, the gap in r²SCAN of a compound with moments on an open d shell can be several times too narrow."]}, "run_times": {"this_property": ["r²SCAN relaxation in a fixed cell, 7 runs (48 atoms, 160 k-points, spin-polarised): from 2.1 min (2 steps) to 5.4 min (6 steps) on 16 vCPUs, summing to 24 min.", "r²SCAN single point with band energies, 3 runs (48 atoms, 160 k-points, spin-polarised): from 78 s to 98 s (both of those: bands at 57 k-points) on 16 vCPUs (AMD EPYC), summing to 4.3 min.", "Together these used 7.6 vCPU-hours."]}}